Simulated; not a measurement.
{"formula": "CaYAuSi3", "space_group": "Fmmm", "property": "optical response and colour of a metal", "method": {"name": "r²SCAN", "program": "dft", "known_error": "In our tests on 21 metals, its reflectance near 633 nm missed the measured one by 4 percentage points in the median, but by 19 to 28 in copper, TiN and AuAl₂, and in an earlier test by 38 in VN."}, "notes": ["The spectrum is that of independent particles, without local fields or spin–orbit coupling. The free electrons' damping isn't calculated, but taken as 0.1 eV. The transitions between bands are smeared by 0.1 eV, and their lifetimes, which would smooth peaks and dips, are left out.", "A reflectance is a flat surface's at normal incidence, and the colour is that of its mirror reflection in daylight. They and ε are means over polarisations. The film is free-standing and has that mean ε, and the sunlight is AM1.5G. The sphere is far smaller than the wavelength, and a value for a range is a mean over photon energy. The dip is the lowest clear local minimum from 390 to 750 nm, and its place is only rough.", "The lowest plasmon is taken as the first energy at which ε₁ rises through zero with an ε₂ under 2, or under 5 if that zero is sharp. The strongest peak of energy loss can lie far higher. Over 8 eV ε₁ often grazes zero, so the plasmon can be many eV wide, and another zero could have counted. Its energy hasn't been tested against measurement."], "values": {"unscreened_plasma_energy_of_free_electrons_eV": 3.42, "least_unscreened_plasma_energy_over_polarisations_eV": 3.02, "polarisation_of_plasmon_and_onset": "along a", "lowest_plasmon_eV": 14.07, "interband_onset_eV": null, "reflectance_percent": {"450 nm": 47, "550 nm": 44, "633 nm": 45, "650 nm": 45}, "permittivity_at_633_nm": {"ε1": 9.2, "ε2": 16}, "dip_in_reflectance": {"wavelength_nm": 400, "reflectance_percent": 44}, "interband_ε2": {"0.5 eV": 15, "0.75 eV": 17, "1 eV": 17, "1.25 eV": 13, "1.5 eV": 14, "2 eV": 16, "3 eV": 14, "5 eV": 7.6}, "colour_CIELAB": {"L*": 73, "a*": 0, "b*": -2, "C*": 2}, "sunlight_absorbed_by_an_opaque_piece_percent": 53, "daylight_through_a_10_nm_film_percent": 25, "width_of_hyperbolic_range_eV": 0.0, "absorption_of_a_small_sphere_in_water_um2_per_um3": {"400 to 700 nm": 13, "700 to 1350 nm": 6.2}, "mean_interband_ε2_from_800_to_2500_nm": 16}, "structure": {"cell": {"a": 8.166, "b": 8.392, "c": 14.245}, "sites": [["Ca", "8f", 0.25, 0.25, 0.25], ["Y", "8h", 0, 0.2434, 0], ["Au", "8i", 0, 0, 0.3328], ["Si", "8i", 0, 0, 0.1624], ["Si", "16n", 0.247, 0, 0.081]], "relaxed_in": "r²SCAN", "starting_structure": "a calculated one from the Open Quantum Materials Database"}, "ground_state": {"method": "r²SCAN", "program": "dft", "energy_above_hull_meV_per_atom": 5, "magnetic_order": "none"}, "notes_on_the_results": {"notes": ["The DFT code found the electrons' ground state again for the spectrum, with its own PAW datasets, at the structure that an earlier build had relaxed. The spectrum's ε₁ includes, at each photon energy, the part from the empty bands above those that are summed, and from the atoms' cores where their datasets allow that.", "The free electrons' plasma energy is 3.42 eV (3.8 along a, 3.0 along b and 3.4 along c). The plasmon is given for light polarised along a, where the crystal conducts best. That polarisation's ε₁ first rises through zero at 0.83 eV, but with an ε₂ of 15 that is too damped to count as a plasmon. The lowest zero that is sharp, or has little loss, is the plasmon at 14.07 eV.", "Up to 8 eV, the mean ε₂ of the transitions between bands has a local peak of 20 at 2.4 eV. For light polarised along a, the ε₂ of the transitions between bands is already over 1 at 0.3 eV, the lowest energy that is looked at, so no onset is given. A clear window, in which it stays under 1 just above the plasmon, is looked for only where the plasmon lies under 5 eV.", "At 633 nm, depending on the polarisation, it reflects 47% along a, 41% along b and 47% along c, a contrast of 6 points.", "The absorption of a small sphere of it in water has no strong, clear peak between 0.5 and 5 eV, but rises to 64 μm² per μm³ by 5 eV. The sphere's plasmon needs ε₁ near −3.5 and a small ε₂.", "From 3.18 eV to 5.33 eV, ε₁ is negative for one polarisation and positive for another, and that is the widest of several such stretches. But to count as hyperbolic it has to be larger in size than ε₂ in both, and no such range is 0.05 eV wide. Within that stretch it comes nearest at 3.95 eV, where ε is −4.2 + 16i along a, 2.6 + 9.9i along b and −2.2 + 17i along c.", "ε₁ only grazes zero at the plasmon of 14.07 eV, so a small change in ε₁ would remove that crossing. At energies just above the plasmon it stays under 0.01, and it turns negative again at 14.13 eV. Its widest positive stretch after that is from 15.08 eV to the spectrum's end, at 21.29 eV."]}, "run_times": {"this_property": ["r²SCAN single point with independent-particle optics (12 atoms, 243 k-points, 91 empty bands, k·p interpolation between the k-points): 20 s on 16 vCPUs (Intel Xeon)."]}}